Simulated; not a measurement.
{"formula": "LaPdAl11", "space_group": "C2/m", "property": "electric field gradients and quadrupole couplings", "method": {"name": "r²SCAN", "program": "dft", "known_error": "In our tests on 74 crystals, 83 quadrupole couplings of various elements lay typically 10% from the measured ones, and within 25% four times in five, though small ones can be far off."}, "notes": ["The gradients are for atoms at rest. Vzz is the tensor's principal value of largest size. A coupling is the size of eQVzz/h, for the isotope's tabulated quadrupole moment Q (Stone, IAEA, INDC(NDS)-0833, 2021). A site's number counts its element's sites in the structure's order."], "caution": "Some of these results are doubtful; see the notes after them.", "values": {"sites": {"La": {"Vzz_1e21_V_per_m2": -1.84, "asymmetry": 0.55, "isotope": "139La", "quadrupole_coupling_size_MHz": 9.17, "highest_NQR_line_MHz": 1.9}, "Pd": {"Vzz_1e21_V_per_m2": null}, "Al1": {"Vzz_1e21_V_per_m2": -1.05, "asymmetry": 0.76, "Vzz_axis": "towards a neighbouring Pd", "isotope": "27Al", "quadrupole_coupling_size_MHz": 3.72, "highest_NQR_line_MHz": 1.02}, "Al2": {"Vzz_1e21_V_per_m2": 1.14, "asymmetry": 0.61, "Vzz_axis": "at 89° to its shortest bond (to Al)", "isotope": "27Al", "quadrupole_coupling_size_MHz": 4.03, "highest_NQR_line_MHz": 1.14}, "Al3": {"Vzz_1e21_V_per_m2": 1.48, "asymmetry": 0.22, "Vzz_axis": "at 79° to its shortest bond (to Pd)", "isotope": "27Al", "quadrupole_coupling_size_MHz": 5.24, "highest_NQR_line_MHz": 1.56}, "Al4": {"Vzz_1e21_V_per_m2": 1.21, "asymmetry": 0.93, "Vzz_axis": "at 84° to its shortest bond (to Al)", "isotope": "27Al", "quadrupole_coupling_size_MHz": 4.29, "highest_NQR_line_MHz": 1.15}}}, "structure": {"cell": {"a": 5.198, "b": 12.76, "c": 7.254, "beta": 109.82}, "sites": [["La", "2a", 0, 0, 0], ["Pd", "2d", 0, 0.5, 0.5], ["Al", "2c", 0, 0, 0.5], ["Al", "4e", 0.25, 0.25, 0], ["Al", "8j", 0.1111, 0.3893, 0.2299], ["Al", "8j", 0.174, 0.1777, 0.3568]], "relaxed_in": "r²SCAN", "starting_structure": "a calculated one from the Alexandria database"}, "ground_state": {"method": "r²SCAN", "program": "dft", "energy_above_hull_meV_per_atom": 53, "magnetic_order": "none"}, "notes_on_the_results": {"notes": ["In 10²¹ V/m², Vzz comes out as +0.51 (asymmetry 0.65) at Pd. That isn't given as a value, since it changes much with the k-points.", "By Löwdin's projections, Al2's p orbital along the axis of Vzz holds 0.68 electrons, and the two across it 0.73 each on average; Al3's p orbital along the axis of Vzz holds 0.68 electrons, and the two across it 0.74 each on average; Al4's p orbital along the axis of Vzz holds 0.64 electrons, and the two across it 0.70 each on average. These counts move charge from anions to cations, so they compare only between sites with like neighbours, and to about 0.03 electron. In our tests an imbalance of under 0.2 electron followed the gradient poorly.", "At La, a coarser mesh of k-points may change the gradient by up to a quarter, or by 0.04 × 10²¹ V/m² where it is small.", "Where the asymmetry is near 1, Vzz's sign and axis say little."]}, "run_times": {"this_property": ["r²SCAN single point with electric field gradients, 2 runs (13 atoms): 11 s (384 k-points) and 14 s (900 k-points) on 16 vCPUs (AMD EPYC).", "r²SCAN single point (13 atoms, 450 k-points): 14 s on 16 vCPUs (AMD EPYC).", "Together these used 10 vCPU-minutes."]}}